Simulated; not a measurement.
{"formula": "SnVSe2", "space_group": "P-6m2", "property": "relaxed structure and formation energy", "method": {"name": "r²SCAN", "program": "our DFT code", "known_error": "On magnetic metals in our tests, it missed measured formation enthalpies by 0.08 eV per atom and volumes by 2% on average. Its competing phases and elements may have used any of our builds. Put on one zero, their energies agreed within 0.13 meV per atom in nine of ten, but about one magnetic run in fifty ended in another state."}, "notes": ["A learned potential took the relaxation's first steps, and DFT finished it. No distortion of lower symmetry was looked for, except any that an order of spins or orbitals brings, so the crystal may be unstable against one.", "The values with spin–orbit coupling rest on a further run, with no atom moved and the spins started along c. All the others leave it out.", "The hull is built from a list of measured and predicted phases of these elements, in the same method. Most of those were relaxed by a learned potential and then loosely by DFT, which in a few left the potential's cell as it was.", "In our tests the cohesive energies of 22 transition metals missed by 0.4 eV per atom on average, and a compound carries its elements' errors in proportion.", "The states at the Fermi level are averaged over about 0.1 eV.", "The formation energy is relative to grey Sn, bcc V and trigonal Se.", "Our list of phases has no other structure of this formula, so none was compared.", "Without a U, r²SCAN can turn an insulating sulfide or selenide with moments into a metal, as r²SCAN did GaV₄S₈ in our tests, though most such metals had no gap in HSE06 either.", "r²SCAN can give a metal moments that are too large, or that the real one lacks, and can choose the wrong order."], "caution": "Some of these results are doubtful; see the notes after them.", "structure": {"cell": {"a": 3.409, "c": 8.969}, "sites": [["Sn", "1a", 0, 0, 0], ["V", "1d", "1/3", "2/3", 0.5], ["Se", "2g", 0, 0, 0.3284]], "relaxed_in": "r²SCAN", "before_relaxation": {"source": "a calculated one from the Alexandria database", "space_group": "P-6m2", "cell": {"a": 3.37, "c": 9.073}, "sites": [["Sn", "1a", 0, 0, 0], ["V", "1d", "1/3", "2/3", 0.5], ["Se", "2g", 0, 0, 0.3289]]}}, "values": {"formation_energy_eV_per_atom": -0.629, "energy_above_hull_meV_per_atom": 134, "cohesive_energy_eV_per_atom": 3.88, "band_gap_eV": 0.0, "states_at_fermi_level_per_eV_per_atom": 0.35, "unenhanced_sommerfeld_coefficient_mJ_per_K2_per_mol_of_atoms": 0.82, "density_g_per_cm3": 6.03, "volume_Å3_per_atom": 22.57, "magnetic_order": "antiferromagnetic", "kind_of_order_is_decided_in_this_method": true, "net_moment_μB_per_formula_unit": 0.0, "formation_energy_with_spin_orbit_eV_per_atom": -0.625, "band_gap_with_spin_orbit_eV": 0.0, "states_at_fermi_level_with_spin_orbit_per_eV_per_atom": 0.35, "dimensions_of_bonding": 3, "is_polar": false, "nearest_neighbours_Å": {"V–Se": 2.5, "Sn–Se": 2.95}, "neighbours": {"Sn": "2 Se at 2.95 Å (180° apart) and 6 Sn at 3.41 Å", "V": "6 Se at 2.50 Å [VSe₆ trigonal prism]", "Se": "3 V at 2.50 Å and 1 Sn at 2.95 Å"}, "shortest_distances_of_other_pairs_Å": {"V–V": 3.41}, "lowest_mixture_of_other_formulas": [{"formula": "V3Se4", "space_group": "C2/m", "share_of_atoms": 0.583, "formation_energy_eV_per_atom": -1.047, "structure_is_from": "the Materials Project"}, {"formula": "SnSe", "space_group": "Pnma", "share_of_atoms": 0.333, "formation_energy_eV_per_atom": -0.455, "structure_is_from": "the Materials Project"}, {"formula": "Sn", "share_of_atoms": 0.083}], "energy_above_that_mixture_meV_per_atom": 134}, "repeats": [{"of": "relaxation and ground state", "report": ["VASP relaxed SnVSe₂ again in r²SCAN, from our DFT code's structure but with its own starting spins, with VASP's own PAW files and energies of the elements. Our DFT code's values are in brackets.", "It has space group P-6m2, with a = 3.410 Å (3.409 Å), c = 8.975 Å (8.969 Å).", "Formation energy: −0.633 eV per atom (−0.629).", "Volume: 22.59 Å³ per atom (22.57).", "Gap: 0.00 eV (0.00).", "Net moment: 0.00 μB per formula unit (0.00).", "Largest site moment: 1.21 μB (1.20).", "Magnetism: antiferromagnetic, with no net moment. Spins are opposed in 2/3 of the V–V pairs at 3.41 Å. The spins form alternating (100) layers, 3.0 Å apart. The moments within atomic spheres, whose radii are about 0.4 of each atom's shortest bond and so grow with it, are V ±1.21, Se ±0.04 μB.", "This is the lowest state found from ten collinear starts. On the structure relaxed from parallel spins, rougher runs with fewer k-points give the states these energies in meV per V, by the share of V–V pairs that are opposed: this order (2/3 at 3.37 Å, 2/3 at 5.84 Å and none at 8.98 Å), −75; 2/3 at 3.37 Å, 2/3 at 5.84 Å and half at 8.98 Å, −71; 2/3 at 3.37 Å, 2/3 at 5.84 Å and all at 8.98 Å, −69; 2/3 at 3.37 Å, 1/3 at 5.84 Å and none at 8.98 Å, −54; parallel (0.2 μB on V), 0. With each relaxed and with the full k-points, this state lies 87 meV per V below the state without moments. The list leaves out further states, from +1.6 up.", "This order strains the crystal by up to 1.0% and shifts atoms by up to 0.03 Å, which is averaged out in the structure above."], "run_times": {"this_calculation": ["The learned potential PET-OMat, finite-difference Hessian to precondition DFT's relaxation, 12 runs: from 10 s (16 atoms) to 13 s (4 atoms) on 4 vCPUs, summing to 2.4 min."]}}], "notes_on_the_results": {"notes": ["Through its 6 Se, V shares edges with 6 V. That count leaves out Sn.", "The relaxed crystal is itself among the listed phases, one from Alexandria.", "In its magnetic order, a distortion strains the crystal by up to 0.9% and shifts atoms by up to 0.03 Å, which is averaged out in the structure that is given."]}, "run_times": {"relaxation_and_ground_state": ["The learned potential PET-OMat, first guess at the structure, which DFT may not use (4 atoms): 8 s on 4 vCPUs (AMD EPYC).", "Our DFT code, r²SCAN single point, 12 runs: from 7 s (4 atoms, 720 k-points, light settings) to 37 s (8 atoms, 360 k-points, spin-polarised, light settings) on 4 vCPUs (AMD EPYC), summing to 3.2 min.", "Our DFT code, r²SCAN single point, 5 runs (spin-polarised): from 10 s (8 atoms, 432 k-points, light settings) to 41 s (8 atoms, 1,600 k-points) on 16 vCPUs (AMD EPYC), summing to 2.1 min.", "Our DFT code, r²SCAN relaxation, 3 runs (4 atoms, spin-polarised, 6 steps): from 21 s (605 k-points) to 30 s (484 k-points) on 4 vCPUs (AMD EPYC), summing to 73 s.", "Our DFT code, r²SCAN relaxation, 8 runs (spin-polarised): from 20 s (8 atoms, 288 k-points, 6 steps) to 48 s (8 atoms, 1,600 k-points, 4 steps) on 16 vCPUs (AMD EPYC), summing to 4.0 min.", "Our DFT code, r²SCAN single point with band energies (8 atoms, 1,600 k-points, bands at 224 k-points, spin-polarised): 52 s on 16 vCPUs (AMD EPYC).", "Our DFT code, r²SCAN single point with density of states (8 atoms, 162 k-points, 1,296-point k-mesh for the density of states, spin-polarised): 19 s on 16 vCPUs (AMD EPYC).", "Our DFT code, r²SCAN+SOC single point with density of states (8 atoms, 162 k-points, 1,296-point k-mesh for the density of states): 48 s on 16 vCPUs (AMD EPYC).", "Together these used 2.5 vCPU-hours."]}}